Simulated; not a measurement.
{"formula": "BaAcNpO6", "space_group": "P-31c", "property": "spin–orbit splittings at the band edges", "method": {"name": "r²SCAN with spin–orbit coupling", "program": "dft", "known_error": "In our tests on 11 semiconductors with no atom heavier than tellurium, r²SCAN's split-off energies were typically 5% under the measured ones (in Carrier and Wei, arXiv:cond-mat/0403409), while its gaps are usually too narrow, and its spin splittings have had only one test against measurement (Sakano et al., arXiv:1205.3005)."}, "notes": ["The bands, and so the gap, were made self-consistent with spin–orbit coupling, with no atom moved.", "The crystal has an inversion, which with time reversal keeps every level twofold, so no band's spins are split.", "The remaining notes are on the crystal's structure and ground state.", "Where empty 5f levels set the gap, that in r²SCAN can be far narrower than a hybrid functional's, and we haven't tested it against measurement.", "With spin–orbit coupling a gap in r²SCAN is usually too narrow, so it needn't be nearer the real one than the gap without."], "values": {"r²SCAN_gap_without_the_coupling_eV": 1.41, "r²SCAN_gap_with_the_coupling_eV": 1.12, "valence_top_at": "M", "conduction_bottom_at": "Γ", "valence_spin_splitting_meV": 0, "valence_spin_splitting_coefficient_α_eV_Å": 0, "conduction_spin_splitting_meV": 0, "conduction_spin_splitting_coefficient_α_eV_Å": 0}, "structure": {"cell": {"a": 6.281, "c": 9.809}, "sites": [["Ba", "2b", 0, 0, 0], ["Ac", "2c", "1/3", "2/3", 0.25], ["Np", "2d", "2/3", "1/3", 0.25], ["O", "12i", 0.0554, 0.3996, 0.6411]], "relaxed_in": "r²SCAN", "starting_structure": "a calculated one from the Alexandria database"}, "ground_state": {"method": "r²SCAN", "program": "dft", "energy_above_hull_meV_per_atom": 109, "magnetic_order": "none"}, "notes_on_the_results": {"notes": ["Without the coupling, neither edge is a threefold level that lies clear of the other bands, so no split-off energy is given."]}, "run_times": {"this_property": ["r²SCAN+SOC single point with band energies (18 atoms, 48 k-points, with a search for the band edges over many further k-points): 5.3 min on 16 vCPUs (Intel Xeon)."]}}